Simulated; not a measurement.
{"formula": "VMoPt4", "space_group": "Pmmm", "property": "electric field gradients and quadrupole couplings", "method": {"name": "r²SCAN", "program": "dft", "known_error": "These runs use the DFT code's usual PAW data, as the ground state did."}, "notes": ["The gradients are for atoms at rest. Vzz is the tensor's principal value of largest size. A coupling is the size of eQVzz/h, for the isotope's tabulated quadrupole moment Q (Stone, IAEA, INDC(NDS)-0833, 2021). A site's number counts its element's sites in the structure's order.", "Spin–orbit coupling is left out, which can move the gradients at and beside Pt. In our tests it moved some heavy elements' by next to nothing, and Bi's in Bi₂Se₃ by over half.", "The gradients are those of the magnetic state, whose order, uneven filling of the orbitals or slight distortion can give a site a gradient or an asymmetry that the structure's symmetry forbids. Where it makes a site's atoms differ, the largest is given. An NQR line leaves out the hyperfine field of that order, which would split it."], "caution": "Some of these results are doubtful; see the notes after them.", "values": {"sites": {"V": {"Vzz_1e21_V_per_m2": 3.38, "asymmetry": 0.29, "isotope": "51V", "quadrupole_coupling_size_MHz": 4.25, "highest_NQR_line_MHz": 0.902}, "Mo": {"Vzz_1e21_V_per_m2": -2.49, "asymmetry": 0.31, "isotope": "95Mo", "quadrupole_coupling_size_MHz": 1.32, "highest_NQR_line_MHz": 0.39}, "Pt1": {"Vzz_1e21_V_per_m2": 6.58, "asymmetry": 0.42, "Vzz_axis": "along b"}, "Pt2": {"Vzz_1e21_V_per_m2": 8.65, "asymmetry": 0.89, "Vzz_axis": "along b"}}}, "structure": {"cell": {"a": 2.747, "b": 3.898, "c": 8.318}, "sites": [["V", "1a", 0, 0, 0], ["Mo", "1h", 0.5, 0.5, 0.5], ["Pt", "2q", 0, 0, 0.3355], ["Pt", "2t", 0.5, 0.5, 0.1613]], "relaxed_in": "r²SCAN", "starting_structure": "a calculated one from the Open Quantum Materials Database"}, "ground_state": {"method": "r²SCAN", "program": "dft", "energy_above_hull_meV_per_atom": 0, "magnetic_order": "antiferromagnetic"}, "notes_on_the_results": {"notes": ["By Löwdin's projections in the DFT code, Pt1's d orbitals hold 8.88 electrons, and dxy + dx²−y² − (dxz + dyz)/2 − dz² is +0.05, with z along the axis of Vzz; Pt2's d orbitals hold 8.94 electrons, and dxy + dx²−y² − (dxz + dyz)/2 − dz² is −0.01, with z along the axis of Vzz. These counts move charge from anions to cations, so they compare only between sites with like neighbours, and to about 0.03 electron. A positive imbalance makes Vzz more positive, but uneven p orbitals, which aren't counted, often outweigh it.", "The gradient at Pt1 and Pt2 is what is left of large parts that cancel.", "At V and Mo, a coarser mesh of k-points may change the gradient by up to a quarter, or by 0.04 × 10²¹ V/m² where it is small.", "We haven't compared a gradient at Pt1 and Pt2 with measurement, so the known error doesn't cover it.", "Where the asymmetry is near 1, Vzz's sign and axis say little.", "The remaining notes are on the crystal's structure and ground state.", "Only some starts reach its moments, and DFT often gives such a metal moments that the real one lacks, so this one's may not be real."]}, "run_times": {"this_property": ["r²SCAN single point with electric field gradients (12 atoms, 1,080 k-points, spin-polarised): 2.8 min on 16 vCPUs (Intel Xeon).", "r²SCAN single point with electric field gradients on a coarser k-mesh as a check (12 atoms, 495 k-points, spin-polarised): 4.1 min on 4 vCPUs (Intel Xeon).", "r²SCAN single point (12 atoms, 495 k-points, spin-polarised): 50 s on 16 vCPUs (AMD EPYC).", "Together these used 75 vCPU-minutes."]}}